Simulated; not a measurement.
{"formula": "K2SeBr6", "space_group": "P4/mnc", "property": "band gap under pressure", "method": {"name": "r²SCAN+rVV10, from cells of slightly less and more volume with the shape and atoms relaxed, at 0 K", "program": "dft", "known_error": "In our tests of r²SCAN on nine mostly stiff crystals without moments, the gap's dE/d ln V was on average 1.0 eV from the measured one and its dE/dP 7 meV per GPa, though a soft crystal's error per GPa can be many times that."}, "notes": ["The remaining notes are on the crystal's structure and ground state.", "The gap of a halide in r²SCAN+rVV10 is typically 25 to 35% too narrow, by our tests."], "caution": "Some of these results are doubtful; see the notes after them.", "values": {"gap_slope_with_pressure_meV_per_GPa": -99.6, "gap_slope_with_log_volume_eV": 1.81, "least_direct_gap_slope_with_log_volume_eV": 0.87, "hydrostatic_bulk_modulus_GPa": 18.1}, "measured": ["Measured on K2SeBr6 (Fm-3m): bulk modulus 16.7 GPa (Brillouin scattering / ultrasonics).", "Measured on K2SeBr6 (Fm-3m): bulk modulus 16.7 GPa."], "structure": {"cell": {"a": 7.163, "c": 10.763}, "sites": [["K", "4d", 0, 0.5, 0.25], ["Se", "2a", 0, 0, 0], ["Br", "4e", 0, 0, 0.2403], ["Br", "8h", 0.2053, 0.2957, 0]], "relaxed_in": "r²SCAN+rVV10", "starting_structure": "a calculated one from the Materials Cloud three-dimensional crystals database, as copied in the data set Massive Atomic Diversity"}, "ground_state": {"method": "r²SCAN+rVV10", "program": "dft", "energy_above_hull_meV_per_atom": 0, "band_gap_eV": 2.0, "magnetic_order": "none"}, "notes_on_the_results": {"notes": ["With 2% less and more volume (steps of 0.02 in ln V), and the shape and atoms relaxed, the pressure changes by +0.39 and −0.34 GPa, which is a bulk modulus of 18.1 GPa. Each 1% of volume changes a by 0.38% and c by 0.23%.", "The r²SCAN+rVV10 gap changes by −33 meV when squeezed and by +39 meV when stretched, so dE/d ln V is 1.81 eV and dE/dP is −99.6 meV per GPa.", "The least direct gap changes by −15 meV when squeezed and by +20 meV when stretched, so its dE/d ln V is 0.87 eV and its dE/dP is −47.9 meV per GPa.", "Its elastic constants didn't settle whether the structure is mechanically stable, and these results are for it with its symmetry kept.", "A slope of under 1 eV in the volume is within the method's error, so even its sign is unsure."]}, "run_times": {"this_property": ["r²SCAN+rVV10 relaxation in a fixed cell, 5 runs (18 atoms, 72 k-points): from 8 s (1 step) to 21 s (3 steps) on 16 vCPUs (AMD EPYC), summing to 73 s.", "r²SCAN+rVV10 single point with band energies, 3 runs (18 atoms, 36 k-points, bands at 22 k-points): 8 s each on 16 vCPUs (AMD EPYC), summing to 24 s.", "Together these used 26 vCPU-minutes."]}}